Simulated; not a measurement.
{"formula": "CaAg6Al6", "space_group": "Immm", "property": "orbital make-up of the electronic states", "method": {"name": "r²SCAN, with Löwdin's projections of the states", "program": "our DFT code", "known_error": "In our tests on 61 crystals, our DFT code and VASP agreed within 0.05 eV on a centre and 1 point on a share nine times in ten, but another choice of orbitals often changes a share by 10 to 60% of itself, and typically moves a centre by 0.1 eV, or by 0.3 for an early metal's d and 0.7 for a metal's p."}, "notes": ["Our DFT code projects the states on free atoms' orbitals, made orthogonal by Löwdin's method, and our own script averages over energy, so counts and shares are approximate.", "A shell's centre is the mean energy of the middle 80% of its filled states, over all its element's atoms, and its marks are the means around their 10% and 90% points. Its count includes its share of the bonds, so a formally empty shell has one too.", "Energies are from the Fermi level, and states are counted down to −12 eV, or −17 for Al 3p. A shell may have gaps between its marks, so its centre is a mean and needn't be a level. Weight in a distant band can pull a mark far out, and the centre too.", "Densities of states are of both spins, and are converged to about 5%, except beside narrow peaks and in dips. Those at the Fermi level are averaged over about 0.1 eV, so beside a steep edge they take in its tail.", "The rest of the states lies in shells that aren't named, such as most elements' outer s, or in no orbital, as between the atoms. Most metals' empty p shells aren't projected on, so their neighbours' counts and shares take in part of that weight.", "The empty d shell of Ca is projected on for the shares, and not for the counts.", "The d shell of Ca is wide enough to take in part of the neighbours' states, so its weight at the Fermi level can be too high."], "values": {"filled_shells": {"Ag 4d": {"electrons_per_atom": 9.8, "centre_eV": -5.65, "lower_mark_eV": -6.6, "upper_mark_eV": -4.5}, "Al 3p": {"electrons_per_atom": 2.6, "centre_eV": -3.89, "lower_mark_eV": -7.9, "upper_mark_eV": -0.8}}, "states_at_the_fermi_level_per_eV_per_atom": 0.23, "mean_states_per_eV_per_atom_in_ranges_from_the_fermi_level": {"−1.5 to 0 eV": 0.29, "−0.3 to 0 eV": 0.27, "0 to 0.3 eV": 0.24, "0 to 1.5 eV": 0.3}, "shares_at_the_fermi_level_percent": {"Al 3p": 46, "Ca 3d": 11, "Ag 4d": 9, "the rest": 34}, "states_at_the_fermi_level_per_eV_per_atom_of_its_element": {"Ca 3d": 0.32, "Ag 4d": 0.043, "Al 3p": 0.23}}, "structure": {"cell": {"a": 5.373, "b": 9.054, "c": 9.379}, "sites": [["Ca", "2a", 0, 0, 0], ["Ag", "4g", 0, 0.3385, 0], ["Ag", "4i", 0, 0, 0.346], ["Ag", "4j", 0.5, 0, 0.194], ["Al", "4h", 0, 0.2676, 0.5], ["Al", "8k", 0.25, 0.25, 0.25]], "relaxed_in": "r²SCAN", "starting_structure": "a calculated one from the Alexandria database"}, "ground_state": {"method": "r²SCAN", "program": "our DFT code", "energy_above_hull_meV_per_atom": 12, "magnetic_order": "none"}, "notes_on_the_results": {"notes": ["Within 1.5 eV of the Fermi level the density of states, per eV and atom and averaged over about 0.1 eV, is highest (0.40) at +0.75 eV. Within 1.5 eV of the Fermi level it is lowest (0.23) at the Fermi level."]}, "run_times": {"this_property": ["Our DFT code, r²SCAN single point with density of states, 2 runs (13 atoms, 8×8×8 k-mesh, 14×14×14 k-mesh for the density of states): 42 to 43 s each on 16 vCPUs (AMD EPYC).", "Of these, the runs added for the analysis of the shells (methods run: r²SCAN) used 11 vCPU-minutes.", "Of these, the runs added for the analysis of the Fermi level (methods run: r²SCAN) used 11 vCPU-minutes.", "A calculation may also rest on runs that weren't added for it."]}}